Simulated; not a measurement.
{"formula": "AgTa2F12", "space_group": "P-1", "property": "Raman spectrum", "method": {"name": "harmonic modes at Γ, from force constants by displacements in r²SCAN+rVV10, and Raman tensors by perturbation theory in PBEsol, with Placzek's formula for a powder's areas at 532 nm and 300 K, off resonance", "program": "The DFT code, with our own scripts for the modes, their symmetries and their areas", "known_error": "In our tests on 11 magnets with a gap, ten of them with a U, half of 62 measured Raman lines were met within 1.2%, and nine in ten within 3.8%."}, "notes": ["Strongest means of largest area. Widths aren't calculated, and a narrow line may stand taller.", "At third order the DFT code takes a magnet only in a GGA without a U, whose gap is usually far too narrow, and the response may then be several times too large. So the lines' areas, the permittivity and any longitudinal frequency are unsettled, and nothing that rests on them counts as a value.", "Only a few kinds of bond are examined in naming a mode's motion, so it may also stretch others.", "Scattering by magnons is left out.", "The values leave out spin–orbit coupling.", "The remaining notes are on the crystal's structure and ground state.", "Without a U, the gap in r²SCAN+rVV10 of a compound with moments on an open d shell can be several times too narrow.", "r²SCAN+rVV10 can choose the wrong magnetic order, or give one to a crystal that really has none."], "caution": "Some of these results are doubtful; see the notes after them.", "values": {"lines_allowed_by_symmetry": 21, "strongest_line_cm-1": null, "strongest_line_percent_of_area": null, "strongest_line_efficiency_1e-9_per_cm_per_sr": null, "total_efficiency_1e-9_per_cm_per_sr": null, "lines": [{"frequency_cm-1": 50, "symmetry": "Ag", "area_percent_of_strongest": null, "kinetic_energy_and_motion": "Ta 53%, F 47%; shifts TaF₆ groups"}, {"frequency_cm-1": 58, "symmetry": "Ag", "area_percent_of_strongest": null, "kinetic_energy_and_motion": "Ta 59%, F 41%; shifts TaF₆ groups"}, {"frequency_cm-1": 72, "symmetry": "Ag", "area_percent_of_strongest": null, "kinetic_energy_and_motion": "Ta 60%, F 40%; shifts TaF₆ groups"}, {"frequency_cm-1": 99, "symmetry": "Ag", "area_percent_of_strongest": null, "kinetic_energy_and_motion": "F 92%; turns TaF₆ groups"}, {"frequency_cm-1": 110, "symmetry": "Ag", "area_percent_of_strongest": null, "kinetic_energy_and_motion": "F 99%; turns TaF₆ groups"}, {"frequency_cm-1": 131, "symmetry": "Ag", "area_percent_of_strongest": null, "kinetic_energy_and_motion": "F 92%; bends TaF₆ groups"}, {"frequency_cm-1": 151, "symmetry": "Ag", "area_percent_of_strongest": null, "kinetic_energy_and_motion": "F 86%"}, {"frequency_cm-1": 158, "symmetry": "Ag", "area_percent_of_strongest": null, "kinetic_energy_and_motion": "F 93%; bends TaF₆ groups"}, {"frequency_cm-1": 184, "symmetry": "Ag", "area_percent_of_strongest": null, "kinetic_energy_and_motion": "F 92%; bends TaF₆ groups"}, {"frequency_cm-1": 201, "symmetry": "Ag", "area_percent_of_strongest": null, "kinetic_energy_and_motion": "F 88%; bends TaF₆ groups"}, {"frequency_cm-1": 240, "symmetry": "Ag", "area_percent_of_strongest": null, "kinetic_energy_and_motion": "F 91%; bends TaF₆ groups"}, {"frequency_cm-1": 247, "symmetry": "Ag", "area_percent_of_strongest": null, "kinetic_energy_and_motion": "F 89%; bends TaF₆ groups"}, {"frequency_cm-1": 282, "symmetry": "Ag", "area_percent_of_strongest": null, "kinetic_energy_and_motion": "F 100%; bends TaF₆ groups"}, {"frequency_cm-1": 300, "symmetry": "Ag", "area_percent_of_strongest": null, "kinetic_energy_and_motion": "F 96%; bends TaF₆ groups"}, {"frequency_cm-1": 323, "symmetry": "Ag", "area_percent_of_strongest": null, "kinetic_energy_and_motion": "F 96%; bends TaF₆ groups"}, {"frequency_cm-1": 396, "symmetry": "Ag", "area_percent_of_strongest": null, "kinetic_energy_and_motion": "F 97%; stretches Ta–F antisymmetrically"}, {"frequency_cm-1": 524, "symmetry": "Ag", "area_percent_of_strongest": null, "kinetic_energy_and_motion": "F 95%; stretches Ta–F antisymmetrically"}, {"frequency_cm-1": 612, "symmetry": "Ag", "area_percent_of_strongest": null, "kinetic_energy_and_motion": "F 88%; stretches Ta–F antisymmetrically"}, {"frequency_cm-1": 663, "symmetry": "Ag", "area_percent_of_strongest": null, "kinetic_energy_and_motion": "F 91%; stretches Ta–F antisymmetrically"}, {"frequency_cm-1": 674, "symmetry": "Ag", "area_percent_of_strongest": null, "kinetic_energy_and_motion": "F 92%; stretches Ta–F antisymmetrically"}, {"frequency_cm-1": 730, "symmetry": "Ag", "area_percent_of_strongest": null, "kinetic_energy_and_motion": "F 95%; stretches Ta–F"}], "optical_modes_by_where_symmetry_allows_them": {"Raman": "21Ag", "infrared": "21Au"}, "mean_electronic_permittivity_in_PBEsol": null}, "structure": {"cell": {"a": 4.975, "b": 5.417, "c": 8.782, "alpha": 76.56, "beta": 88.6, "gamma": 65.64}, "sites": [["Ag", "1a", 0, 0, 0], ["Ta", "2i", 0.2335, 0.5262, 0.7218], ["F", "2i", 0.1669, 0.2461, 0.2743], ["F", "2i", 0.1995, 0.2797, 0.9253], ["F", "2i", 0.1799, 0.2804, 0.6237], ["F", "2i", 0.2893, 0.7417, 0.8663], ["F", "2i", 0.2972, 0.7504, 0.545], ["F", "2i", 0.3525, 0.6907, 0.2242]], "relaxed_in": "r²SCAN+rVV10", "starting_structure": "a measured one from the Crystallography Open Database"}, "ground_state": {"method": "r²SCAN+rVV10", "program": "dft", "energy_above_hull_meV_per_atom": 0, "magnetic_order": "ferromagnetic", "kind_of_order_is_decided_in_this_method": false}, "notes_on_the_results": {"notes": ["Those differ slightly, which adds to the error of any difference between the runs, and can by itself fail a check.", "By the unsettled areas, the line of largest area, at 524 cm⁻¹ and of symmetry Ag, has an efficiency of 505 × 10⁻⁹ per cm and steradian, and 32% of the area of all the lines. Together, they have 1598 × 10⁻⁹ per cm and steradian.", "In the vibration at 524 cm⁻¹, with the largest move of an atom taken as 0.1 Å, the first-order changes of length include −0.10 to +0.11 Å for Ta–F (1.84 to 2.02 Å long, and changing most at 1.91) and −0.08 to +0.07 Å for Ag–F (2.10 to 2.44 Å long).", "For the three strongest lines by the unsettled areas, the sites with at least 15% of the kinetic energy are: F6 (38%), F4 (32%) and F2 (25%) in the Ag line at 524 cm⁻¹; F4 (66%) in the Ag line at 323 cm⁻¹; F5 (51%) and F3 (28%) in the Ag line at 730 cm⁻¹. An element's sites are numbered in the structure's order.", "With a least direct gap of only 0.80 eV in PBEsol, the Raman strengths are rough, and in our test a gap of 1.2 eV gave ZnO the wrong strongest line. They grow fast as a gap narrows, so any error in the gap shows in them, and a laser of 2.33 eV that is near the real gap, or above it, gives other strengths, by resonance.", "A separate calculation of its harmonic spectrum, by frozen waves, found no imaginary mode at its own wavevectors.", "The remaining notes are on the crystal's structure and ground state.", "Its volume ends 6% smaller than in the measured structure from which it began. The calculation leaves out thermal and zero-point expansion.", "The magnetic order is undecided, since the lowest states are too close to rank with confidence."]}, "run_times": {"this_property": ["r²SCAN+rVV10 finite-difference Γ-point phonons with their ground state (15 atoms, 120 k-points, spin-polarised): 27 min on 16 vCPUs (AMD EPYC).", "r²SCAN+rVV10 finite-difference Γ-point phonons with their ground state (15 atoms, 450 k-points, spin-polarised): 22 min on 16 vCPUs (AMD EPYC).", "PBEsol single point (15 atoms, 48 k-points, spin-polarised): 16 s on 4 vCPUs (AMD EPYC).", "PBEsol single point (15 atoms, 216 k-points, spin-polarised): 15 s on 16 vCPUs (AMD EPYC).", "PBEsol DFPT Raman tensors and χ⁽²⁾ with their ground state (15 atoms, 75 k-points, 144-point k-mesh for the field's response in a reduced basis, spin-polarised): 33 min on 16 vCPUs (AMD EPYC).", "PBEsol single point with band energies, 2 runs (15 atoms, 216 k-points, spin-polarised): 19 s (bands at 66 k-points) and 25 s (bands at 336 k-points) on 16 vCPUs (AMD EPYC).", "Together these used 22 vCPU-hours."]}}